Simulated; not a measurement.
{"formula": "CdAlSbTe", "space_group": "R3m", "property": "relaxed structure and formation energy", "method": {"name": "r²SCAN+rVV10", "program": "dft", "known_error": "On compounds with a large volume per atom in our tests, it missed measured formation enthalpies by 0.06 eV per atom and volumes by 1.7% on average. Its competing phases and elements may have used one too. Put on one zero, their energies agreed within 0.13 meV per atom in nine of ten, but about one magnetic run in fifty ended in another state."}, "notes": ["A learned potential took the relaxation's first steps, and DFT finished it. No distortion of lower symmetry was looked for, except any that an order of spins or orbitals brings, so the crystal may be unstable against one.", "The values with spin–orbit coupling rest on a further run, with no atom moved. All the others leave it out.", "The hull is built from a list of measured and predicted phases of these elements, in the same method. Most of those were relaxed by a learned potential and then loosely by DFT, which in a few left the potential's cell as it was.", "The formation energy is relative to hcp Cd, fcc Al, rhombohedral Sb and trigonal Te.", "Our list of phases has no other structure of this formula, so none was compared.", "The relaxed crystal is itself among the listed phases, one from the Materials Project.", "The gap in r²SCAN+rVV10 is typically 20 to 30% too narrow, by our tests.", "With spin–orbit coupling a gap in r²SCAN+rVV10 is usually too narrow, so it needn't be nearer the real one than the gap without."], "structure": {"cell": {"a": 4.44, "c": 22.177}, "sites": [["Cd", "3a", 0, 0, 0], ["Al", "3a", 0, 0, 0.4946], ["Sb", "3a", 0, 0, 0.1249], ["Te", "3a", 0, 0, 0.614]], "relaxed_in": "r²SCAN+rVV10", "before_relaxation": {"source": "a calculated one from the Materials Project", "space_group": "R3m", "cell": {"a": 4.518, "c": 22.415}, "sites": [["Cd", "3a", 0, 0, 0], ["Al", "3a", 0, 0, 0.4948], ["Sb", "3a", 0, 0, 0.1254], ["Te", "3a", 0, 0, 0.6143]]}}, "values": {"formation_energy_eV_per_atom": -0.363, "energy_above_hull_meV_per_atom": 15, "cohesive_energy_eV_per_atom": 2.96, "band_gap_eV": 1.5, "gap_is_direct": true, "least_direct_gap_eV": 1.5, "density_g_per_cm3": 5.11, "volume_Å3_per_atom": 31.56, "magnetic_order": "none", "formation_energy_with_spin_orbit_eV_per_atom": -0.358, "band_gap_with_spin_orbit_eV": 1.27, "least_direct_gap_with_spin_orbit_eV": 1.27, "dimensions_of_bonding": 3, "is_polar": true, "nearest_neighbours_Å": {"Al–Te": 2.65, "Al–Sb": 2.69, "Cd–Sb": 2.77}, "neighbours": {"Cd": "1 Sb at 2.77 Å and 3 Te at 2.82 Å [CdSbTe₃ tetrahedron, angles 104 to 114°]", "Al": "1 Te at 2.65 Å and 3 Sb at 2.69 Å [AlTeSb₃ tetrahedron]", "Sb": "3 Al at 2.69 Å and 1 Cd at 2.77 Å", "Te": "1 Al at 2.65 Å and 3 Cd at 2.82 Å [TeAlCd₃ tetrahedron, angles 104 to 114°]"}, "lowest_mixture_of_other_formulas": [{"formula": "AlSb", "space_group": "F-43m", "share_of_atoms": 0.5, "formation_energy_eV_per_atom": -0.238, "structure_is_from": "the Materials Project"}, {"formula": "CdTe", "space_group": "F-43m", "share_of_atoms": 0.5, "formation_energy_eV_per_atom": -0.517, "structure_is_from": "the Materials Project"}], "energy_above_that_mixture_meV_per_atom": 15}, "notes_on_the_results": {"notes": ["Through its 3 Te, Cd shares corners with 6 Cd (Cd–Te–Cd 104°). That count leaves out Al and Sb.", "No moments survive from a start with parallel spins.", "The band gap is direct, at Γ."]}, "run_times": {"relaxation_and_ground_state": ["r²SCAN+rVV10 single point, 3 runs (4 atoms): from 4 s (49 k-points) to 8 s (338 k-points) on 4 vCPUs, summing to 18 s.", "r²SCAN+rVV10 relaxation, 2 runs (4 atoms): 13 s (338 k-points, 4 steps) and 14 s (75 k-points, 5 steps) on 4 vCPUs (Intel Xeon).", "r²SCAN+rVV10 single point with band energies, 2 runs (4 atoms, 75 k-points): 7 s (bands at 3 k-points) and 9 s (bands at 68 k-points) on 4 vCPUs (Intel Xeon).", "r²SCAN+rVV10+SOC single point with band energies, 2 runs (4 atoms, 49 k-points): 9 s (with a search for the band edges over many further k-points) and 11 s (bands at 8 k-points) on 4 vCPUs.", "Together these used 5.4 vCPU-minutes."]}}